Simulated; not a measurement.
{"formula": "MgSnO3", "space_group": "R3c", "property": "point defect", "of": {"defect": "O vacancy"}, "method": {"name": "r²SCAN supercell at one k-point, searched from several starting structures in PBEsol, corrected for its size, and set against HSE06's band edges", "program": "VASP 6.6.1, with our DFT code for the band edges and the permittivity, and pydefect 0.10.1 for the correction", "known_error": "Seven anion vacancies' levels were 0.6 eV from measured ones on average; formation energies were 0.5 eV off for Schottky and Frenkel pairs, nearly all in halides, and a like calculation of neutral oxygen vacancies was 0.8 eV off."}, "notes": ["Charges from +2 to 0 were calculated, in a supercell of 80 atoms whose images lie 10.5 Å apart. There, at one mean-value k-point, away from Γ, VASP relaxed six defect structures with PBEsol, and then, with r²SCAN, the best at each charge that the defect held. A relaxation stops, often at its first step in the second functional, once it is predicted to gain under 4 meV more in the first or 8 meV in the second, and that gain is counted. One that runs out of steps may have up to 50 meV left. The size correction (after Kumagai and Oba) uses a static permittivity of 9.7 to 12.4 by axis.", "The remaining notes are on the crystal's structure and ground state.", "The gap in r²SCAN is typically 20 to 30% too narrow, by our tests."], "caution": "Some of these results are doubtful; see the notes after them.", "structure": {"cell": {"a": 5.238, "c": 14.04}, "sites": [["Mg", "6a", 0, 0, 0], ["Sn", "6a", 0, 0, 0.2091], ["O", "18b", 0.0355, 0.3635, 0.2741]], "relaxed_in": "r²SCAN", "starting_structure": "a calculated one from the Alexandria database"}, "values": {"host_band_gap_eV": 4.14, "stable_charges": [2, 1, 0], "further_charges_may_be_stable": true, "transition_levels": [{"charges": "+2/+1", "above_valence_band_eV": 2.59, "below_conduction_band_eV": 1.56}, {"charges": "+1/0", "above_valence_band_eV": 2.86, "below_conduction_band_eV": 1.28}], "formation_energy_with_fermi_level_at_valence_band_top_eV": {"+2": -3.52, "+1": -0.93, "0": 1.93}, "formation_energy_with_fermi_level_in_mid_gap_eV": 0.63, "growth_for_these_energies": {"favours_the_defect": "most", "chemical_potentials_from_elements_at_0_K_eV": {"O": -2.8}, "in_equilibrium_with": ["the phases into which the crystal would decompose, in its place", "elemental Sn", "solid Mg₂SnO₄ from Alexandria"]}, "opposite_growth": {"chemical_potentials_from_elements_at_0_K_eV": {"O": -1.1}, "in_equilibrium_with": ["the phases into which the crystal would decompose, in its place", "O₂ gas at 1000 K and 1 bar"], "adds_to_formation_energy_eV": 1.7}, "unpaired_electrons": {"+2": 0, "+1": 1, "0": 0}, "capture_of_a_carrier": {"charge_before": 1, "captures": "hole", "zero_phonon_line_eV": 2.59, "relaxation_energy_eV": 1.07, "mean_phonon_energy_meV": 48, "huang_rhys_factor": 22.4, "classical_barrier_to_nonradiative_capture_eV": 0.54, "emission_peak_if_radiative_eV": 1.52, "emission_width_at_300_K_eV": 0.62}}, "ground_state": {"method": "r²SCAN", "program": "our DFT code", "energy_above_hull_meV_per_atom": 6, "magnetic_order": "none"}, "notes_on_the_results": {"notes": ["Aligned by the mean electrostatic potential, HSE06's valence-band top lies 0.81 eV below r²SCAN's, and its conduction-band bottom 0.13 eV above r²SCAN's, whose gap is 3.20 eV with the supercell's settings. These values leave out spin–orbit coupling, which hardly changes the ground state's gap. Unless it is said below, a deep level stays put while those edges move, so its depth changes by that edge's shift.", "At a charge of +2, its 2 nearest Sn (at first 2.03 to 2.13 Å away) move about 0.25 Å outwards, and its 2 nearest Mg (at first 2.04 to 2.18 Å away) move about 0.2 Å outwards. At a charge of +1, with one unpaired electron, its 2 nearest Sn (at first 2.03 to 2.13 Å away) move about 0.05 Å outwards, and its 2 nearest Mg (at first 2.04 to 2.18 Å away) move about 0.15 Å outwards. At a charge of 0, its 2 nearest Sn (at first 2.03 to 2.13 Å away) move by up to 0.3 Å inwards, and its 2 nearest Mg (at first 2.04 to 2.18 Å away) move about 0.1 Å outwards.", "These energies put the crystal 6 meV per atom above its competing phases of other formulas, which is within the functional's error, so it is taken as level with them, which narrows the chemical potentials' range or fixes them.", "At a charge of +1 the defect can capture a hole from the valence-band top, which frees 2.59 eV. The atoms then move, by 3.5 amu^½ Å in mass-weighted distance, and give 1.07 eV to phonons, so the emission peaks at 1.52 eV. Of that relaxation, 0.31 eV is the correction for the cell's size, mostly for the ions' polarisation beyond it. The motion and its forces are only those within the cell. By the forces that set off that motion, the phonons' mean energy is 48 meV, and so the Huang–Rhys factor is 22. That makes the band 0.53 eV wide at half its height in the cold, and 0.62 eV at 300 K. The two states' parabolas cross 0.54 eV up, which is the classical barrier to capture without light. Any error in HSE06's gap passes into these energies. Stiff modes rule the phonons' mean energy, so the Huang–Rhys factor is a lower bound. The hole is taken from its band's edge, though by this method it first traps itself in this crystal, by 0.67 eV, which would lower the zero-phonon line by as much. In our tests in GaN, this method's emission peaks were 0.15 to 0.9 eV too low.", "No run was made at a negative charge, since the search stops where PBEsol shows no level of the defect's own for more electrons, so such a state isn't ruled out.", "O₂ is taken as no richer than at 1000 K and 1 bar, and all else is at 0 K. With the Fermi level less than 1.76 eV above the valence-band top its energy is below zero, so it would form until it had pushed the Fermi level back.", "HSE06 often makes so wide a gap too narrow, by a few tenths of an eV or, in the widest, by over 2 eV, so levels may lie further from one edge or both than is given, and one just inside the true gap may be missed. The edges' error also passes into the formation energies of charged states, and of those with a shallow or localised carrier."]}, "run_times": {"this_property": ["Our DFT code, r²SCAN single point (10 atoms, 108 k-points): 7 s on 4 vCPUs (AMD EPYC).", "Our DFT code, HSE06 single point with band energies (10 atoms, 4×4×4 k-mesh, bands at 2 k-points): 19 s on 16 vCPUs (AMD EPYC).", "Our DFT code, r²SCAN single point with band energies (10 atoms, 196 k-points, bands at 4 k-points): 9 s on 4 vCPUs (AMD EPYC).", "Our DFT code, r²SCAN DFPT Γ-point phonons, permittivity and Born charges with their ground state (10 atoms, 108 k-points, further k-points of its own for the field's response): 22 s on 16 vCPUs (AMD EPYC).", "pydefect, finite-size charge corrections, 8 runs: 2 to 4 s each on 4 vCPUs, summing to 21 s.", "Its runs, timed or not, include those on the perfect crystal, and any on an element, but not those behind its hull of competing phases."]}}